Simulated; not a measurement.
{"film": "Mo", "face": "Mo(110)", "precursor": "MoHCp(CO)3", "co_reactants": ["CH3CH2OH"], "abbreviations": {"CpH": "cyclopentadiene, C5H6", "Cp": "cyclopentadienyl, C5H5"}, "about": "A calculated cycle of thermal atomic layer deposition (ALD), in growth on one face of the film itself, so it says nothing of nucleation on another material. Its values are calculated, and use a measurement only where they say so. The precursor and the process may never have been tried, and volatility wasn't calculated. * marks an adsorbed species, (g) a gas and (s) a solid. Formulas show which atoms are joined, and no multiple bonds.", "caveat": "In rev-vdW-DF2's tests of this slab with Cl, CO and an adatom, a finer k-mesh than the energies' moved an energy of adsorption by up to 0.03 eV (1.5%), a wider cell (where the site was the same) by 0.02 eV (0.8%), and more held layers by 0.02 eV (0.9%), where the percentages are of those energies' mean size. ", "series": ["Thermal ALD on Mo(110) with CH3CH2OH, in which the metal's precursor changes", "Thermal ALD on Mo(110) from MoHCp(CO)3, in which the co-reactant changes", "Thermal ALD from MoHCp(CO)3 and CH3CH2OH, in which the film or its face changes"], "conditions": "MoHCp(CO)3 at 10 Pa for 2 s, then CH3CH2OH at 100 Pa for 10 s, each followed by 5 s in vacuum.", "method": {"slab": "The slab was cut from the crystal at rev-vdW-DF2's lattice (a = 3.149 Å), and is 6.7 Å thick, with its lowest 50% of atoms held.", "dft": "Plane-wave PAW DFT in our DFT code. Each adsorbed fragment and each step was calculated alone on a slab about 11 to 14 Å wide. Learned potentials proposed poses and paths, and rev-vdW-DF2 gave the structures and the adsorbates' harmonic vibrations. r²SCAN+rVV10, optB88-vdW and RPBE are single points on those. optB88-vdW is close kin to rev-vdW-DF2, so their agreement shows little. RPBE has no dispersion, and can leave a molecule unbound on those structures, which acts as a false barrier to its landing, so its kinetics means little for bulky precursors.", "network": "The steps were listed by rule: the loss of each ligand, the scissions of small fragments, chosen transfers of H and of ligands, and the ways to volatile products. A step outside that list may be faster. A metal complex or silane that any of our cycles doses is taken only in the pose in which it lands, even where a step makes it on the face. Some have a form that is lower by 0.2 to about 2 eV, so such a step can be far too slow. A larger ligand breaks down only by the one or two routes that a rough search with the learned potential PET-MAD found easiest, and takes H in one order. That choice matters: for one Ru precursor, adding other cycles' carbon fragments cut the growth 7 to 600 times, and the precursor's own deposition thousands of times.", "rates": "Harmonic transition-state theory, on the adsorbates' own modes less a saddle's lowest, with those under 50 cm⁻¹ raised to that, and ideal gases with their full entropy. There's no tunnelling, and equivalent paths count once. Diffusion and a molecule's landing in its adsorbed state are assumed to have no barrier. An atom joins or leaves a solid, with no barrier, as a bare adatom. On a flat face a lone one usually lies well above the solid, so the last ligand may leave more easily at a real step or island. A metal atom can also do so with one of the face's O, as at a kink, and in a further run with one halogen. Either can give etching, which may or may not be real. Where DFT's layers of a compound film's own elements, or of Al or Zn, gather into islands, atoms also pass straight between those and the solids, which can speed etching as well as growth, though a step's values are a lone adatom's. Other atoms first have to leave theirs.", "simulation": "Our own mean-field rate equations, with 15 sites a nm² and nothing fitted to measurements, ran from the clean face for up to 100 cycles. Residues can go on building up for thousands, so even a growth that isn't marked as still changing may later fall, or stop. By-products never return, one with a metal, Si or B but no C or H leaves no faster than its vapour pressure in that functional allows (where it isn't also a reactant, and the calculated solids and 100 Pa of O2 can make it up; RPBE's is often many powers of ten above the others', and can give false etching), and the face keeps its structure. In a cycle, residues stay on top and block the face, and a solid that their chemical potentials favour is only noted. The precursor was also run by itself, on the steps that all its cycles on this face share, and once more with its metal's carbides, nitrides, oxides and phosphides free to grow and one atomic layer of the film within reach. Any carbon of its own can also become graphite, with no barrier, in a third such run, and in no other. In those three its own O, and its N except on a nitride, are crowded as its other fragments are. No other solid has a surface of its own, so the model can miss the growth of an oxide that ends a real window. The cycles ended sooner only where they repeated exactly, or were very slow to integrate. Any others are marked as still changing if their deposit varied by over 5% plus 0.005 atoms a nm² in the last 30, unless they swing. A swing's mean can depend on the time steps. Bare foreign adatoms that are under 1e-20 a site name no solid, unless the face also holds islands of them, or bare carbon chains.", "crowding": "A fragment's binding weakens as in DFT's layers of it, or of one with the same two or more atoms other than H, and steeply beyond the densest, which a small cell can make too sharp for a large ligand. Any other, and NH3, is raised by the layer's spreading pressure times its van der Waals footprint, and if it's volatile by at most its binding. Any attraction in DFT's layers is left out, unless single atoms gather into islands. A gas with a calculated vapour pressure counts as volatile above 1e-4 Pa, a sharp switch that can itself start or stop the growth. Only this cycle's own layers lend their curves, so another cycle on this face may crowd the same fragment differently. A molecule that may lie on top of the layer takes almost no room, so one that evaporates slowly can pile up past a layer. A metal complex's saddle is raised as its reactants are, and any other by the mean of its two sides. There are no hydrogen bonds between unlike species, so NH3 and H2O are hindered too much. In 5678 of our rev-vdW-DF2 calculations of a fragment or a saddle in a layer of another, made after this rule was chosen, the mean rise was 0.52 eV, and 0.80 eV by this rule, whose mean error was 0.50 eV (77% of the rises' mean size). 40% of those layers were of O, CO, Cl or F, and 75% on pure metals. A full layer can jam, since a step's products need their whole size in it, which can give a false lack of growth. Growth can be very sensitive to those sizes: making one residue 7% smaller cut one cycle's a hundredfold, and giving fragments that differ only in H their own sizes, in place of one, moved some onsets by over 200 K, in several functionals alike. The model also assumes that H crowds only H, that bare metal atoms crowd only each other, that a co-reactant's own O, N, halogen, Si, B, Al or Zn species crowd only each other (but for O beside a halide or oxide precursor), and that all the rest crowd each other. In DFT's layers those groups do crowd each other. The assumption stands in for a real layer's defects and for reactions on top of it, so the groups' amounts can add up to more than a real face holds. One further run has a single group. Where a layer was calculated in two cells, and its lone fragment binds more strongly in the wider one than in the narrower, that gain is left out, as is any smaller repulsion."}, "checks_against_measurements": ["This model missed our pass mark against published processes (70% of each outcome right, and temperatures within 50 K, better than guessing their median and 75% in order). So did an earlier version, whose cases guided its changes. It ran at its own doses, on flat faces, and is fitted to no case, but wasn't built blind to any. Growth counted, self-limited or not, at any temperature that the paper tried, unless one foreign solid stayed favoured. The figures are rev-vdW-DF2's. Its new cases are too few for a pass. Of 6 processes that grew the metal, it grew it in 3, but all of those are just old cases with one more dose. In 6 that grew an oxide or a nitride, it grew no metal, but nothing else either. For 7 precursors, its temperatures of decomposition were a mean 219 K from the published ones (42% of the absolute temperature; +162 K with its sign), or 120 K (23%; +40 K) if their carbon can become graphite, against 85 K for guessing their median. Many of the published ones are only upper bounds, and one is disputed. On the old cases, which are no test of the changes, it grew the metal in 19 of the 24 that did (RPBE in 4, and rev-vdW-DF2 in 2 if every adsorbate crowds every other), and wrongly in 3 of the 11 that didn't. It was off by 78 K (16%; +58 K) in 18 lowest reported temperatures of growth, against 47 K for guessing, and by 267 K (50%; +255 K) in 8 of decomposition, or 126 K (24%; +37 K) with graphite, against 86 K. Temperatures outside 50 to 650 °C count as those ends, and without graphite 9 of the 15 precursors didn't decompose below 650 °C. Most of the processes that grew the metal burn the ligands of Ru, Rh or Ir, and none confirms the model's growth from a chloride, or of a silicide or an aluminide.", "Against the tabulated enthalpies of 26 whole reactions of 12 precursors (halides, carbonyls and RuO₄), for each molecule of precursor, the mean absolute error was 1.57 eV (47% of the mean size) in rev-vdW-DF2, 1.59 (47%) in r²SCAN+rVV10, 1.94 (57%) in optB88-vdW and 1.76 (52%) in RPBE. Every one was too far uphill in every method, so the methods' spread doesn't show this error. VASP repeated three of them in all but RPBE, and was a further 0.05 to 0.36 eV uphill (2% to 13% of the error). In rev-vdW-DF2, 93 differences between them of over 0.3 eV (5.1 on average) were 15% off, and 95% had the right sign. So rev-vdW-DF2 missed our pass mark (0.5 eV and 15%). For 3 that burn two precursors' ligands, the mean absolute error was 5.53 eV (8.9% of the mean size) in rev-vdW-DF2, 4.46 (7.1%) in r²SCAN+rVV10, 5.67 (9.1%) in optB88-vdW and 4.88 (7.8%) in RPBE. So rev-vdW-DF2 missed our pass mark (the same).", "Against 15 barriers of small molecules on Ru, Rh, Ir and NiAl, derived from measurements (three are those of functionals that match molecular beams, one of them RPBE), the mean absolute error was 0.41 eV (46% of the mean size) in rev-vdW-DF2, 0.50 (55%) in r²SCAN+rVV10, 0.35 (39%) in optB88-vdW and 0.16 (18%) in RPBE. On average rev-vdW-DF2 put the 7 from the gas 0.56 eV (77%) too low, the 5 splittings on the surface 0.29 eV (31%) too low and the 3 recombinations 0.28 eV (22%) too high. In rev-vdW-DF2, 29 differences between them of over 0.2 eV (0.87 on average) were 58% off, and 86% had the right sign. So rev-vdW-DF2 missed our pass mark (0.2 eV and 25%, with differences under 50% off and 85% right in sign). RPBE met it. Trends between faces are barely tested. No measured case had a halogen, a precursor or a large ligand, or was on Mo or a silicide.", "Against 9 binding energies of H, O and small molecules on Ru, Rh and Ir, derived from measurements, the mean absolute error was 0.33 eV (29% of the mean size) in rev-vdW-DF2, 0.49 (43%) in r²SCAN+rVV10, 0.33 (29%) in optB88-vdW and 0.29 (25%) in RPBE. In rev-vdW-DF2, all of them were too strong. RPBE's error is mostly that of NH₃ and two alkanes, which it binds too weakly or not at all. In rev-vdW-DF2, 7 differences between them of over 0.2 eV (0.61 on average) were 25% off, and 100% had the right sign. So rev-vdW-DF2 missed our pass mark (0.2 eV and 25%, with differences under 50% off and 85% right in sign). Trends between faces are barely tested. No measured case had a halogen, a precursor or a large ligand, or was on Mo or a compound."], "this_network": {"fragments": 85, "steps": {"with a saddle": 123, "with no saddle on their lowest proposed path": 1, "with an estimated top": 6, "dropped, since a fragment of theirs falls apart by itself": 1}, "layers": 12}, "how_steps_are_given": "Each functional's list is the reaction energy and the barrier (electronic, in eV), and log10 of the rate constant per second at 200, 300 and 400 °C. All are for the bare face, and count from reactants that lie apart, so crowding changes them. A rate is the constant times each reactant's coverage, and a landing's is for one site at its dose's pressure. The bonds and the prefactor are rev-vdW-DF2's, and the prefactor goes with the electronic barrier at 300 °C. The lists of fastest steps rank only scissions, chosen transfers and desorption, and not additions or most other reverse steps, which may be faster.", "cycle": {"simulation": "rev-vdW-DF2's at 400 °C", "outcome": "no growth of Mo, with solid C favoured", "route": "A closed route for one unit of film, which doesn't run at any useful rate. It's pieced together from the commonest steps in any of that simulation's cycles, with a preference for taking up a co-reactant and for ordinary by-products.", "net": {"reaction": "MoHCp(CO)3(g) + 1/4 CH3CH2OH(g) → Mo(s) + 13/8 CH2CHCCH(g) + 1/4 CH3CHO(g) + 3/2 CO2(g)", "electronic energy, and free energy at 200, 300 and 400 °C with each gas at 1 bar, in eV": {"rev-vdW-DF2": [3.03, 1.32, 0.97, 0.63], "r²SCAN+rVV10": [3.24, 1.52, 1.18, 0.83], "optB88-vdW": [3.01, 1.29, 0.95, 0.6], "RPBE": [2.61, 0.89, 0.55, 0.2]}, "agreement": "The functionals agree on the sign at 300 °C, where they differ by up to 0.63 eV, or 69% of its mean size.", "by_other_methods": {"about": "Enthalpy at 298 K, partly from measurement. The gases and the solid's free atoms are in each method, in Gaussians, with rev-vdW-DF2's vibrations. The atoms condense by their elements' measured enthalpies of sublimation (CRC Handbook, 2000), and a compound forms from its elements in rev-vdW-DF2. It has no spin–orbit coupling, whose lowering of a heavy atom would put deposition further downhill. No rate or simulation uses it. Against the tabulated enthalpies of 12 reductions of gaseous halides and oxides by H₂, the mean absolute error was 0.46 eV (20% of the mean size) in ωB97M-V, 0.55 (23%) in ωB97M(2) and 0.35 (15%) in CCSD(T). So ωB97M-V missed our pass mark (0.5 eV and 15%). On the 26 reactions by which the slabs' methods were checked, the mean absolute error was 0.72 eV (21% of the mean size) in ωB97M-V, 0.85 (25%) in ωB97M(2) and 0.32 (9.4%) in CCSD(T). On the 3 that burn ligands, the mean absolute error was 1.68 eV (2.7% of the mean size) in ωB97M-V, 1.68 (2.7%) in ωB97M(2) and 0.32 (2.1%) in CCSD(T) (on the 1 that gave a value). No scored case had Rh or Ir.", "enthalpy_at_25_°C_eV": {"CCSD(T)": 2.46, "ωB97M-V": 2.14, "ωB97M(2)": 2.84}}}, "doses": [{"dose": "MoHCp(CO)3", "sum": "MoHCp(CO)3(g) + 1/4 CCHCHCC* → Mo(s) + 13/8 CH2CHCCH(g) + 3/2 CO2(g) + 5/8 C2*", "steps": [{"step": "MoHCp(CO)3(g) → MoHCp(CO)3*", "rev-vdW-DF2": [-5.47, 0.0, 3.7, 3.7, 3.6], "r²SCAN+rVV10": [-5.98, 0.0, 3.7, 3.7, 3.6], "optB88-vdW": [-5.23, 0.0, 3.7, 3.7, 3.6], "RPBE": [-2.89, 0.0, 3.7, 3.7, 3.6]}, {"step": "MoHCp(CO)3* → MoCp(CO)3* + H*, with no saddle by assumption", "note": "Many starts of MoHCp(CO)3* fell apart as they relaxed on the learned potential PET-MAD, so the simulation lets it split and rejoin with no saddle, beside any path that has one. DFT didn't test that.", "reaction_energy_eV": {"rev-vdW-DF2": -1.09, "r²SCAN+rVV10": -1.2, "optB88-vdW": -1.07, "RPBE": -1.14}}, {"step": "MoCp(CO)3* → MoCp(CO)2* + CO*", "rev-vdW-DF2": [0.14, 0.48, 8.3, 9.2, 9.8], "r²SCAN+rVV10": [0.05, 0.49, 8.3, 9.2, 9.8], "optB88-vdW": [0.1, 0.46, 8.5, 9.4, 10.0], "RPBE": [0.01, 0.44, 8.8, 9.6, 10.2], "bonds_at_the_saddle": "Mo–C 2.69 Å", "log10_prefactor": 13.4}, {"step": "CCHCHCC* → CHCC* + CHC*", "times": "1/4", "rev-vdW-DF2": [-0.28, 1.07, 2.7, 4.6, 5.9], "r²SCAN+rVV10": [-0.41, 1.03, 3.1, 4.9, 6.1], "optB88-vdW": [-0.2, 1.16, 1.7, 3.7, 5.1], "RPBE": [-0.21, 1.17, 1.6, 3.6, 5.1], "bonds_at_the_saddle": "C–C 1.90 Å", "log10_prefactor": 13.9}, {"step": "CHCC* → C2* + CH*", "times": "1/4", "rev-vdW-DF2": [-0.85, 0.48, 8.3, 9.1, 9.8], "r²SCAN+rVV10": [-0.97, 0.49, 8.2, 9.1, 9.7], "optB88-vdW": [-0.89, 0.47, 8.4, 9.2, 9.8], "RPBE": [-0.89, 0.48, 8.3, 9.2, 9.8], "bonds_at_the_saddle": "C–C 1.95 Å", "log10_prefactor": 13.4}, {"step": "CH* → C* + H*", "times": "5/4", "rev-vdW-DF2": [-0.01, 1.11, 2.3, 4.2, 5.5], "r²SCAN+rVV10": [-0.03, 1.18, 1.5, 3.5, 4.9], "optB88-vdW": [0.04, 1.17, 1.6, 3.6, 5.0], "RPBE": [0.16, 1.24, 0.9, 3.0, 4.5], "bonds_at_the_saddle": "C–H 1.53 Å", "log10_prefactor": 13.9}, {"step": "2 C* → C2*", "times": "11/8", "rev-vdW-DF2": [-0.13, 1.65, -4.3, -1.3, 0.9], "r²SCAN+rVV10": [-0.1, 1.72, -5.0, -1.9, 0.4], "optB88-vdW": [-0.21, 1.57, -3.5, -0.6, 1.4], "RPBE": [-0.35, 1.39, -1.5, 1.1, 2.8], "bonds_at_the_saddle": "C–C 2.06 Å", "log10_prefactor": 13.2}, {"step": "MoCp(CO)2* + H* → MoHCp(CO)2*", "rev-vdW-DF2": [0.35, 0.41, 8.5, 9.3, 9.9], "r²SCAN+rVV10": [0.42, 0.51, 7.5, 8.4, 9.1], "optB88-vdW": [0.37, 0.43, 8.3, 9.2, 9.7], "RPBE": [0.36, 0.36, 8.5, 9.3, 9.9], "bonds_at_the_saddle": "Mo–H 2.29 Å", "log10_prefactor": 12.9}, {"step": "MoHCp(CO)2* → MoHCp(CO)* + CO*", "rev-vdW-DF2": [0.32, 0.45, 8.3, 9.2, 9.7], "r²SCAN+rVV10": [0.26, 0.45, 8.3, 9.2, 9.8], "optB88-vdW": [0.24, 0.41, 8.7, 9.5, 10.0], "RPBE": [0.06, 0.41, 8.8, 9.5, 10.1], "bonds_at_the_saddle": "Mo–C 2.60 Å", "log10_prefactor": 13.1}, {"step": "MoHCp(CO)* → MoH(Cp)* + CO*", "note": "Its top isn't a converged saddle, but is held where a learned potential's was. In DFT further bonds parted beyond its top.", "rev-vdW-DF2": [0.61, 0.95, 3.4, 5.2, 6.4], "r²SCAN+rVV10": [0.66, 0.96, 3.2, 5.0, 6.3], "optB88-vdW": [0.7, 0.91, 3.9, 5.6, 6.7], "RPBE": [1.02, 1.02, 3.6, 5.4, 6.6], "log10_prefactor": 13.5}, {"step": "MoH(Cp)* → Mo(Cp)* + H*", "rev-vdW-DF2": [0.06, 0.33, 9.8, 10.4, 10.8], "r²SCAN+rVV10": [0.04, 0.34, 9.7, 10.3, 10.7], "optB88-vdW": [0.07, 0.36, 9.4, 10.1, 10.5], "RPBE": [0.06, 0.35, 9.6, 10.2, 10.6], "bonds_at_the_saddle": "Mo–H 2.90 Å", "log10_prefactor": 13.3}, {"step": "Mo(Cp)* → Mo* + (Cp)*", "rev-vdW-DF2": [-0.03, 0.15, 11.0, 11.3, 11.5], "r²SCAN+rVV10": [-0.05, 0.18, 10.7, 11.1, 11.3], "optB88-vdW": [-0.07, 0.11, 11.4, 11.7, 11.9], "RPBE": [-0.12, 0.11, 11.4, 11.6, 11.8], "bonds_at_the_saddle": "Mo–C 3.27 Å", "log10_prefactor": 12.6}, {"step": "(Cp)* → CHCHCHCHCH*", "rev-vdW-DF2": [-0.53, 0.63, 6.7, 7.8, 8.6], "r²SCAN+rVV10": [-0.61, 0.65, 6.6, 7.7, 8.5], "optB88-vdW": [-0.52, 0.66, 6.4, 7.6, 8.4], "RPBE": [-0.46, 0.69, 6.2, 7.4, 8.2], "bonds_at_the_saddle": "C–C 2.00 Å", "log10_prefactor": 13.4}, {"step": "CHCHCHCHCH* → CHCHCCHCH* + H*", "rev-vdW-DF2": [-0.44, 0.43, 10.5, 11.0, 11.4], "r²SCAN+rVV10": [-0.53, 0.4, 10.7, 11.2, 11.6], "optB88-vdW": [-0.42, 0.48, 9.9, 10.5, 11.0], "RPBE": [-0.38, 0.49, 9.8, 10.5, 10.9], "bonds_at_the_saddle": "C–H 1.54 Å", "log10_prefactor": 14.8}, {"step": "CHCHCCHCH* → CHCHCCH* + CH*", "rev-vdW-DF2": [-0.7, 0.56, 7.8, 8.7, 9.4], "r²SCAN+rVV10": [-0.83, 0.51, 8.3, 9.2, 9.8], "optB88-vdW": [-0.64, 0.67, 6.5, 7.7, 8.6], "RPBE": [-0.72, 0.61, 7.2, 8.2, 9.0], "bonds_at_the_saddle": "C–C 1.90 Å", "log10_prefactor": 13.6}, {"step": "C2* + H* → CHC*", "rev-vdW-DF2": [0.15, 1.15, 1.3, 3.4, 4.9], "r²SCAN+rVV10": [0.21, 1.24, 0.4, 2.6, 4.2], "optB88-vdW": [0.14, 1.19, 0.9, 3.0, 4.6], "RPBE": [0.1, 1.15, 1.3, 3.4, 4.9], "bonds_at_the_saddle": "C–H 1.39 Å", "log10_prefactor": 13.5}, {"step": "CHC* + H* → C2H2*", "times": "5/8", "rev-vdW-DF2": [0.03, 1.1, 2.0, 4.1, 5.5], "r²SCAN+rVV10": [0.08, 1.2, 1.0, 3.2, 4.8], "optB88-vdW": [0.01, 1.11, 1.9, 4.0, 5.4], "RPBE": [-0.01, 1.1, 2.0, 4.1, 5.5], "bonds_at_the_saddle": "C–H 1.69 Å", "log10_prefactor": 13.8}, {"step": "C2H2* + CHC* → CHCHCCH*", "times": "5/8", "rev-vdW-DF2": [0.95, 1.36, -1.6, 1.0, 2.7], "r²SCAN+rVV10": [1.09, 1.49, -2.9, -0.2, 1.8], "optB88-vdW": [0.95, 1.41, -2.1, 0.6, 2.4], "RPBE": [0.97, 1.42, -2.3, 0.4, 2.3], "bonds_at_the_saddle": "C–C 1.85 Å", "log10_prefactor": 12.9}, {"step": "CHCHCCH* + H* → CH2CHCCH*", "times": "13/8", "rev-vdW-DF2": [0.33, 0.84, 4.4, 6.0, 7.1], "r²SCAN+rVV10": [0.38, 0.91, 3.6, 5.3, 6.5], "optB88-vdW": [0.33, 0.87, 4.1, 5.7, 6.8], "RPBE": [0.28, 0.83, 4.5, 6.0, 7.1], "bonds_at_the_saddle": "C–H 1.61 Å", "log10_prefactor": 13.3}, {"step": "CH2CHCCH* → CH2CHCCH(g)", "times": "13/8", "rev-vdW-DF2": [4.9, 4.9, -33.1, -23.9, -17.5], "r²SCAN+rVV10": [5.35, 5.35, -37.8, -27.9, -20.9], "optB88-vdW": [4.64, 4.64, -30.2, -21.5, -15.5], "RPBE": [3.61, 3.61, -19.2, -12.5, -7.8], "log10_prefactor": 19.2}, {"step": "CO* → C* + O*", "times": "3/2", "rev-vdW-DF2": [-1.73, 0.83, 3.9, 5.4, 6.4], "r²SCAN+rVV10": [-1.88, 0.9, 3.1, 4.7, 5.8], "optB88-vdW": [-1.71, 0.82, 4.0, 5.4, 6.4], "RPBE": [-1.4, 1.03, 1.8, 3.6, 4.9], "bonds_at_the_saddle": "C–O 1.88 Å", "log10_prefactor": 12.7}, {"step": "CO* + O* → CO2*", "times": "3/2", "rev-vdW-DF2": [1.47, 1.74, -5.9, -2.7, -0.4], "r²SCAN+rVV10": [1.56, 1.86, -7.2, -3.8, -1.3], "optB88-vdW": [1.51, 1.76, -6.1, -2.8, -0.5], "RPBE": [1.58, 1.77, -6.2, -2.9, -0.6], "bonds_at_the_saddle": "C–O 1.66 Å", "log10_prefactor": 12.6}, {"step": "CO2* → CO2(g)", "times": "3/2", "rev-vdW-DF2": [1.55, 1.55, 0.1, 3.0, 5.0], "r²SCAN+rVV10": [1.77, 1.77, -2.2, 1.0, 3.3], "optB88-vdW": [1.54, 1.54, 0.2, 3.1, 5.1], "RPBE": [0.58, 0.58, 10.5, 11.6, 12.3], "log10_prefactor": 16.7}, {"step": "Mo* → Mo(s)", "reaction_energy_eV": {"rev-vdW-DF2": -1.12, "r²SCAN+rVV10": -1.18, "optB88-vdW": -1.03, "RPBE": -0.99}}]}, {"dose": "CH3CH2OH", "sum": "1/4 CH3CH2OH(g) + 5/8 C2* → 1/4 CCHCHCC* + 1/4 CH3CHO(g)", "steps": [{"step": "CH3CH2OH(g) → CH3CH2OH*", "times": "1/4", "rev-vdW-DF2": [-0.92, 0.0, 5.1, 5.0, 5.0], "r²SCAN+rVV10": [-1.08, 0.0, 5.1, 5.0, 5.0], "optB88-vdW": [-0.96, 0.0, 5.1, 5.0, 5.0], "RPBE": [-0.14, 0.0, 2.3, 2.2, 2.2]}, {"step": "CH3CH2OH* → CH3CH2O* + H*", "times": "1/4", "rev-vdW-DF2": [-1.61, 0.24, 12.0, 12.2, 12.3], "r²SCAN+rVV10": [-1.72, 0.26, 11.8, 12.0, 12.2], "optB88-vdW": [-1.63, 0.26, 11.7, 12.0, 12.1], "RPBE": [-1.41, 0.29, 11.5, 11.7, 11.9], "bonds_at_the_saddle": "O–H 1.19 Å", "log10_prefactor": 14.3}, {"step": "CH3CH2O* → CH3CHO* + H*", "times": "1/4", "rev-vdW-DF2": [-0.13, 0.8, 5.9, 7.1, 8.0], "r²SCAN+rVV10": [-0.21, 0.82, 5.8, 7.0, 7.9], "optB88-vdW": [-0.01, 0.89, 4.9, 6.3, 7.3], "RPBE": [0.03, 0.93, 4.6, 6.0, 7.0], "bonds_at_the_saddle": "C–H 1.56 Å", "log10_prefactor": 14.2}, {"step": "CH3CHO* → CH3CHO(g)", "times": "1/4", "rev-vdW-DF2": [2.13, 2.13, -4.5, -0.7, 2.0], "r²SCAN+rVV10": [2.4, 2.4, -7.4, -3.1, 0.0], "optB88-vdW": [2.1, 2.1, -4.2, -0.4, 2.3], "RPBE": [1.13, 1.13, 6.1, 8.1, 9.5], "log10_prefactor": 18.1}, {"step": "C2* + H* → CHC*", "times": "1/4", "values": "as above"}, {"step": "C2* → 2 C*", "times": "1/8", "rev-vdW-DF2": [0.13, 1.78, -5.2, -2.0, 0.3], "r²SCAN+rVV10": [0.1, 1.82, -5.6, -2.3, 0.1], "optB88-vdW": [0.21, 1.78, -5.1, -1.9, 0.4], "RPBE": [0.35, 1.74, -4.7, -1.5, 0.7], "bonds_at_the_saddle": "C–C 2.06 Å", "log10_prefactor": 13.7}, {"step": "C* + H* → CH*", "times": "1/4", "rev-vdW-DF2": [0.01, 1.12, 1.5, 3.6, 5.0], "r²SCAN+rVV10": [0.03, 1.21, 0.5, 2.7, 4.3], "optB88-vdW": [-0.04, 1.13, 1.4, 3.5, 4.9], "RPBE": [-0.16, 1.08, 1.9, 3.9, 5.3], "bonds_at_the_saddle": "C–H 1.53 Å", "log10_prefactor": 13.4}, {"step": "C2* + CH* → CHCC*", "times": "1/4", "rev-vdW-DF2": [0.85, 1.33, -1.2, 1.3, 3.1], "r²SCAN+rVV10": [0.97, 1.46, -2.5, 0.2, 2.1], "optB88-vdW": [0.89, 1.36, -1.5, 1.0, 2.8], "RPBE": [0.89, 1.37, -1.6, 1.0, 2.8], "bonds_at_the_saddle": "C–C 1.95 Å", "log10_prefactor": 13.0}, {"step": "CHCC* + CHC* → CCHCHCC*", "times": "1/4", "rev-vdW-DF2": [0.28, 1.34, -1.6, 0.9, 2.7], "r²SCAN+rVV10": [0.41, 1.44, -2.6, 0.1, 2.0], "optB88-vdW": [0.2, 1.36, -1.7, 0.8, 2.6], "RPBE": [0.21, 1.38, -2.0, 0.6, 2.4], "bonds_at_the_saddle": "C–C 1.90 Å", "log10_prefactor": 12.8}]}]}, "competing_reactions": {"fastest_steps_of_each_reactant_and_ligand": {"MoHCp(CO)3*": [{"step": "MoHCp(CO)3* → MoCp(CO)3* + H*", "rev-vdW-DF2": [-1.09, 0.01, 13.0, 13.1, 13.1], "r²SCAN+rVV10": [-1.2, 0.01, 13.0, 13.1, 13.1], "optB88-vdW": [-1.07, 0.01, 13.0, 13.1, 13.1], "RPBE": [-1.14, 0.01, 13.0, 13.1, 13.1], "bonds_at_the_saddle": "Mo–H 2.08 Å", "log10_prefactor": 13.1}, {"step": "MoHCp(CO)3* → MoHCp(CO)2* + CO*", "rev-vdW-DF2": [-0.61, 0.03, 12.3, 12.3, 12.4], "r²SCAN+rVV10": [-0.73, 0.01, 12.5, 12.5, 12.5], "optB88-vdW": [-0.61, 0.02, 12.4, 12.5, 12.5], "RPBE": [-0.77, 0.01, 12.5, 12.5, 12.5], "bonds_at_the_saddle": "Mo–C 2.45 Å", "log10_prefactor": 12.6}, {"step": "MoHCp(CO)3* → MoH(cyclo[CCHCHCHCH])(CO)3* + H*", "rev-vdW-DF2": [-0.04, 1.72, -2.4, 0.5, 2.5], "r²SCAN+rVV10": [-0.1, 1.82, -3.5, -0.4, 1.8], "optB88-vdW": [0.06, 1.82, -3.4, -0.3, 1.8], "RPBE": [0.2, 2.03, -5.7, -2.2, 0.2], "bonds_at_the_saddle": "C–H 1.54 Å", "log10_prefactor": 15.6}, {"step": "MoHCp(CO)3* → MoHCp(CO)3(g)", "rev-vdW-DF2": [5.47, 5.47, -38.0, -27.7, -20.6], "r²SCAN+rVV10": [5.98, 5.98, -43.4, -32.2, -24.4], "optB88-vdW": [5.23, 5.23, -35.4, -25.6, -18.8], "RPBE": [2.89, 2.89, -10.5, -5.0, -1.2], "log10_prefactor": 20.4}], "CH3CH2OH*": [{"step": "CH3CH2OH* → CH3CH2O* + H*", "values": "as above"}, {"step": "CH3CH2OH* → CH3CH2OH(g)", "rev-vdW-DF2": [0.92, 0.92, 7.4, 9.0, 10.1], "r²SCAN+rVV10": [1.08, 1.08, 5.8, 7.7, 8.9], "optB88-vdW": [0.96, 0.96, 7.0, 8.7, 9.8], "RPBE": [0.14, 0.14, 13.0, 13.1, 13.1], "log10_prefactor": 17.1}, {"step": "CH3CH2OH* → CH3CHOH* + H*", "rev-vdW-DF2": [-0.47, 0.66, 7.1, 8.1, 8.8], "r²SCAN+rVV10": [-0.54, 0.69, 6.8, 7.8, 8.5], "optB88-vdW": [-0.39, 0.74, 6.3, 7.4, 8.2], "RPBE": [-0.23, 0.78, 5.8, 7.0, 7.8], "bonds_at_the_saddle": "C–H 1.49 Å", "log10_prefactor": 13.9}], "(Cp)*": [{"step": "(Cp)* → CHCHCHCHCH*", "values": "as above"}, {"step": "(Cp)* → cyclo[CCHCHCHCH]* + H*", "rev-vdW-DF2": [-0.31, 0.75, 6.2, 7.3, 8.2], "r²SCAN+rVV10": [-0.41, 0.75, 6.2, 7.4, 8.2], "optB88-vdW": [-0.29, 0.8, 5.7, 6.9, 7.8], "RPBE": [-0.27, 0.78, 5.9, 7.1, 8.0], "bonds_at_the_saddle": "C–H 1.51 Å", "log10_prefactor": 14.0}], "CO*": [{"step": "CO* → C* + O*", "values": "as above"}, {"step": "CO* → CO(g)", "rev-vdW-DF2": [1.97, 1.97, -4.7, -1.1, 1.4], "r²SCAN+rVV10": [2.17, 2.17, -6.7, -2.8, -0.1], "optB88-vdW": [1.91, 1.91, -4.0, -0.5, 1.8], "RPBE": [1.45, 1.45, 0.9, 3.5, 5.3], "log10_prefactor": 16.2}]}, "the_precursor_alone": {"about": "One dose and purge of the precursor on the clean face at 400 °C, in rev-vdW-DF2's simulation.", "gases_given_off_less_taken_up_per_nm2": {"CO(g)": 8.3, "H2(g)": 7.2, "MoHCp(CO)3(g)": -3.1, "CpH(g)": 0.72, "C2H2(g)": 0.03}, "left_on_each_nm2": {"C2*": 6.2, "O*": 1.1, "C*": 0.82}, "one_of_its_routes": "MoHCp(CO)3(g) → Mo(s) + CpH(g) + 3 CO(g)", "steps": [{"step": "MoHCp(CO)3(g) → MoHCp(CO)3*", "values": "as above"}, {"step": "MoHCp(CO)3* → MoCp(CO)3* + H*, with no saddle by assumption", "values": "as above"}, {"step": "MoCp(CO)3* → MoCp(CO)2* + CO*", "values": "as above"}, {"step": "MoCp(CO)2* + H* → MoHCp(CO)2*", "values": "as above"}, {"step": "MoHCp(CO)2* → MoHCp(CO)* + CO*", "values": "as above"}, {"step": "MoHCp(CO)* → MoH(Cp)* + CO*", "values": "as above"}, {"step": "MoH(Cp)* → Mo(Cp)* + H*", "values": "as above"}, {"step": "Mo(Cp)* → Mo* + (Cp)*", "values": "as above"}, {"step": "(Cp)* + H* → CpH*", "rev-vdW-DF2": [0.68, 0.93, 3.5, 5.2, 6.4], "r²SCAN+rVV10": [0.73, 0.98, 2.9, 4.7, 6.0], "optB88-vdW": [0.66, 0.98, 3.0, 4.7, 6.0], "RPBE": [0.63, 0.95, 3.3, 5.0, 6.2], "bonds_at_the_saddle": "C–H 1.48 Å", "log10_prefactor": 13.3}, {"step": "CpH* → CpH(g)", "rev-vdW-DF2": [2.52, 2.52, -8.9, -4.2, -0.9], "r²SCAN+rVV10": [2.81, 2.81, -12.0, -6.7, -3.1], "optB88-vdW": [2.36, 2.36, -7.2, -2.8, 0.3], "RPBE": [1.12, 1.12, 6.1, 8.1, 9.6], "log10_prefactor": 18.0}, {"step": "CO* → CO(g)", "times": "3", "values": "as above"}, {"step": "Mo* → Mo(s)", "values": "as above"}]}, "by_thermodynamics": {"about": "Each reactant's most favourable overall reaction by itself or with the film, whatever its rate, among the calculated solids and this network's gases, by rev-vdW-DF2's free energy at 300 °C.", "MoHCp(CO)3": {"reaction": "33/2 Mo(s) + MoHCp(CO)3(g) → 8 Mo2C(s) + 3/2 MoO2(s) + 3 H2(g)", "electronic energy, and free energy at 200, 300 and 400 °C with each gas at 1 bar, in eV": {"rev-vdW-DF2": [-9.75, -10.88, -10.96, -11.05], "r²SCAN+rVV10": [-9.44, -10.58, -10.65, -10.75], "optB88-vdW": [-9.63, -10.77, -10.84, -10.93], "RPBE": [-5.79, -6.93, -7.0, -7.09]}, "agreement": "The functionals agree on the sign at 300 °C, where they differ by up to 3.96 eV, or 40% of its mean size."}, "CH3CH2OH": {"reaction": "9/2 Mo(s) + CH3CH2OH(g) → 2 Mo2C(s) + 1/2 MoO2(s) + 3 H2(g)", "electronic energy, and free energy at 200, 300 and 400 °C with each gas at 1 bar, in eV": {"rev-vdW-DF2": [-1.44, -2.97, -3.15, -3.34], "r²SCAN+rVV10": [-1.17, -2.7, -2.88, -3.07], "optB88-vdW": [-1.52, -3.05, -3.23, -3.42], "RPBE": [-0.39, -1.92, -2.1, -2.29]}, "agreement": "The functionals agree on the sign at 300 °C, where they differ by up to 1.13 eV, or 40% of its mean size."}}, "decomposition_in_the_gas": {"method": "Single points in Gaussian bases in our DFT code, on PBE0-D3(BJ) structures, for the single steps that a search with the learned potential OrbMol-v2 found likeliest. Saddles have transition-state theory's rates, and bonds that break without one a ceiling, from rejoining at every collision. The rates are for 10 Pa of the vapour in 100 Pa of N2, and are forward ones alone, so less is lost where the products rejoin. Surfaces, chains and routes of several steps aren't counted, and can be far faster. Against 5 measured rates of silanes' and aluminium alkyls' eliminations at high pressure, the rates were off by a mean factor of 18.1 in ωB97M-V, 19.8 in PBE0-D3(BJ) and 86.0 in r²SCAN-D4. As free-energy barriers, in ωB97M-V, 8 differences between them of over 0.2 eV (0.68 on average) were 29% off, and 100% had the right sign. So ωB97M-V missed our pass mark (tenfold, with differences under 50% off and 85% right in sign). No transition metal's rate was checked, nor the slowing at low pressure. These rates aren't in the simulation.", "MoHCp(CO)3": {"fastest_at_400_°C": "MoHCp(CO)3 → MoHCp(CO)2 + CO", "log10 of a ceiling on the calculated channels' forward rate per second at 200, 300 and 400 °C": {"ωB97M-V": [-4.3, -0.5, 2.2], "PBE0-D3(BJ)": [-7.6, -3.2, -0.1], "r²SCAN-D4": [-8.1, -3.6, -0.4], "ωB97M(2)": [-6.0, -1.8, 1.1], "CCSD(T)": [-5.2, -1.2, 1.6]}}, "CH3CH2OH": {"fastest_at_400_°C": "CH3CH2OH → C2H4 + H2O", "log10 of the calculated channels' forward rate per second at 200, 300 and 400 °C": {"ωB97M-V": [-16.4, -11.2, -7.5], "PBE0-D3(BJ)": [-16.1, -10.9, -7.2], "r²SCAN-D4": [-14.7, -9.7, -6.2], "ωB97M(2)": [-16.9, -11.6, -7.8], "CCSD(T)": [-17.1, -11.8, -7.9]}}}}, "simulated_growth": {"about": "Simulated every 25 °C. Growth is the metal's atoms a nm² in the last cycle, and counts from 0.15. It's unlimited, as in chemical vapour deposition, if it's over 30 or if a dose of the precursor by itself still deposits over a quarter as much after 200 to 1,900 s of it, on the shared steps, which lack any traps or routes that this cycle's add. That deposit may then still be changing, by tenfold or more. What one reactant deposits otherwise is named at about that share, and etching is a net loss of the metal. Such rates assume an endless supply of gas. Self-limited growth needn't be saturated, since the cycle may clear the residues that stop a reactant by itself. A window is where growth is self-limited, the metal's share of the deposit is within 9 at.% of the film's, the precursor doesn't go on depositing with its residues, and no foreign solid is named. One is named only if it's favoured at the end of every dose (in unlimited growth, of the precursor's), among the elements and the incomplete set of compounds, nearly all binary, that were calculated. The face also has to hold over one atom a nm² of each of its foreign elements, even if only in whole ligands, so a solid may be favoured within a window too. Of several, the one that gains most for each of its atoms is named, though another may be more stable. All four functionals put every checked deposition from a halide, a carbonyl or RuO4 too far uphill, by about half of its enthalpy's mean size, so a lack of growth, or etching, may be false even where they agree.", "doubt": "The precursor's carbon has no sink in the model's main runs, so any that stays shuts the face, and limits the growth by assumption. A lack of deposition by the precursor alone, or a window's upper end, is therefore no sign that it's stable. In the other limit, if its carbon can also become graphite with no barrier, which may be too easy, the precursor alone first goes on depositing at 250 °C in rev-vdW-DF2. Only bare C atoms and chains become graphite, so any other fragments can jam the face, and delay that by over 100 K.", "rev-vdW-DF2": {"outcomes": {"50 to 650 °C": "no growth of Mo, with solid C favoured"}, "°C": [100, 150, 200, 250, 300, 350, 400], "Mo in a cycle": [0, 0, 0, 0, 0, 0, 0], "Mo from the precursor alone, with no sink for its carbon": [0, 0, 0.027, 0, 0, 0, 0], "Mo from the precursor alone, if its residues can form solids, and its carbon graphite, with no barrier": [0, 0, 0.021, 0.62, 7.1, 100, 1000], "C left in broken ligands by its first dose": [0, 0.014, 0.25, 3.3, 14, 14, 13], "at_400_°C_where_the_cycles_give_no_growth": {"left_on_each_nm2": {"C2*": 6.5, "O*": 1.9, "C*": 1.0, "CCHCHCC*": 0.13}}}, "r²SCAN+rVV10": {"outcomes": {"50 to 650 °C": "no growth of Mo, with solid C favoured"}, "°C": [100, 150, 200, 250, 300, 350, 400], "Mo in a cycle": [0, 0, 0.013, 0, 0, 0, 0], "Mo from the precursor alone, with no sink for its carbon": [0, 0, 0.0055, 0.027, 0, 0, 0], "Mo from the precursor alone, if its residues can form solids, and its carbon graphite, with no barrier": [0, 0, 0.0053, 0.14, 2.5, 32, 400], "C left in broken ligands by its first dose": [0, 0, 0.047, 0.86, 11, 14, 13], "at_400_°C_where_the_cycles_give_no_growth": {"left_on_each_nm2": {"C2*": 6.8, "O*": 1.6, "C*": 0.46, "CCHCHCC*": 0.069}}}, "optB88-vdW": {"outcomes": {"50 to 650 °C": "no growth of Mo, with solid C favoured"}, "°C": [100, 150, 200, 250, 300, 350, 400], "Mo in a cycle": [0, 0.008, 0, 0, 0, 0, 0], "Mo from the precursor alone, with no sink for its carbon": [0, 0, 0.0061, 0, 0, 0, 0], "Mo from the precursor alone, if its residues can form solids, and its carbon graphite, with no barrier": [0, 0, 0.14, 3.4, 30, 79, 420], "C left in broken ligands by its first dose": [0, 0.023, 0.58, 13, 14, 14, 13], "at_400_°C_where_the_cycles_give_no_growth": {"left_on_each_nm2": {"C2*": 6.2, "O*": 2.2, "C*": 1.3, "CCHCHCC*": 0.21}}}, "RPBE": {"outcomes": {"50 °C": "no growth of Mo, with solid Mo2C favoured", "75 to 225 °C": "no growth of Mo, with solid C favoured", "250 °C": "no growth of Mo, with solid C favoured; the precursor by itself deposits more if its residues can form Mo2C", "275 to 300 °C": "no growth of Mo, with solid C favoured; the precursor by itself deposits more if its residues can form MoC", "325 to 650 °C": "no growth of Mo, with solid C favoured"}, "°C": [100, 150, 200, 250, 300, 350, 400], "Mo in a cycle": [0.0075, 0.011, 0, 0, 0, 0, 0], "Mo from the precursor alone, with no sink for its carbon": [0, 0.011, 0.01, 0, 0, 0, 0], "the same if its residues can form solids": [0, 0.018, 0.018, 0.36, 1.2, 0, 0.0056], "Mo from the precursor alone, if its residues can form solids, and its carbon graphite, with no barrier": [0, 0.35, 10, 170, 1000, 7200, 26000], "still_changing_in_the_last_cycle": "125 °C", "earlier_cycles_that_did_grow_where_the_last_doesn't,_if_ten_or_more": {"150 °C": 11, "175 °C": 12, "200 °C": 13}, "C left in broken ligands by its first dose": [0, 0.94, 12, 14, 14, 14, 14], "at_400_°C_where_the_cycles_give_no_growth": {"left_on_each_nm2": {"C2*": 6.9, "O*": 1.0, "C*": 0.56}, "most_limiting_step": "None was found within a few cycles, but making C* + O* → CO* ten times faster both ways helps later. Over the last 20 of 200 more cycles the mean growth is 5.6e-06 with that haste, and 1.3e-06 without. No other step was followed so long."}}, "rev-vdW-DF2, if every adsorbate crowds every other": {"50 to 650 °C": "no growth of Mo, with solid C favoured"}}, "one_simulated_cycle": {"about": "Cycle 100 of rev-vdW-DF2's simulation at 400 °C, on each nm². Only the largest amounts are given.", "doses": [{"dose": "MoHCp(CO)3", "gases_given_off_less_taken_up": {}, "left_after_its_purge": {"C2*": 6.5, "O*": 1.9, "C*": 1.0, "CCHCHCC*": 0.13}}, {"dose": "CH3CH2OH", "gases_given_off_less_taken_up": {}, "left_after_its_purge": {"C2*": 6.5, "O*": 1.9, "C*": 1.0, "CCHCHCC*": 0.13}}]}, "simulated_window_up_to_400_°C": {"rev-vdW-DF2": "none", "r²SCAN+rVV10": "none", "optB88-vdW": "none", "RPBE": "none", "agreement": "No functional has one.", "rev-vdW-DF2, if every adsorbate crowds every other": "none"}}